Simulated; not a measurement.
{"step": "Al(EtCp)I2* → AlI2* + (EtCp)*", "abbreviations": {"EtCp": "ethylcyclopentadienyl, C7H9"}, "face": "IrAl(110)", "about": "Part of a network of reactions for the thermal atomic layer deposition of IrAl on itself. The slab was cut from the crystal at rev-vdW-DF2's lattice (a = 3.006 Å), and is 6.5 Å thick, with its lowest 50% of atoms held and Al and Ir outermost. In rev-vdW-DF2 it had the lowest surface energy, by only 1 to 3%, of 8 endings of 5 low-index faces that aren't polar, each in its smallest cell, at chemical potentials midway between those of the film's equilibria with its two neighbouring solids. In rev-vdW-DF2's tests of this slab with Cl, CO and an adatom, a finer k-mesh than the energies' moved an energy of adsorption by up to 0.04 eV (2.2%), a wider cell (where the site was the same) by 0.02 eV (1.0%), and more held layers by 0.08 eV (4.1%), where the percentages are of those energies' mean size.", "method": "Plane-wave PAW DFT in our DFT code. rev-vdW-DF2 made the structures and vibrations, from starts that learned potentials proposed, and r²SCAN+rVV10, optB88-vdW and RPBE are single points on those structures. optB88-vdW is close kin to rev-vdW-DF2, so their agreement shows little, and RPBE has no dispersion, so it binds large fragments too weakly. A star marks what is adsorbed. Each fragment is alone in its cell on a clean face, where a film that grows is crowded and rough. Energies are electronic, with no zero-point energy unless they say so. The slab is Al56Ir56, with its lowest 56 atoms held, in a cell of 1.79 nm² by 25 Å, with a dipole correction. Its k-mesh is 2×2 shifted for structures and 2×2 shifted for energies, which are extrapolated from a Gaussian smearing of 0.2 eV. Each energy had a search for lower electronic states. rev-vdW-DF2's also tested for a magnet, and the other methods have spin only where it found one. Wavenumbers are with the slab held still, so by the reduced mass the stretch of a bond to one of its atoms is too low, by up to about half where that atom is much the lighter. Reactants and products are each at their lowest found, and apart, from runs that aren't among those timed here. Free molecules and solids were relaxed in rev-vdW-DF2 too, in cells and meshes of their own, and each method has one cutoff for them and the slab. Atoms count as bonded within 1.22 times the sum of their covalent radii plus 0.1 Å, and hollows of different stacking aren't told apart.", "search": "The learned potential PET-MAD began 32 scans, and refined the lowest, which it also tried at 24 other places. Another learned potential climbed from 32 copies of the lowest tops. A second search began from a low pose of Al(EtCp)I2* that DFT had relaxed. DFT tried 4 of the lowest paths, and a lower one may exist. Moves between sites and conformers are taken to be faster than the step. One calculator jumped between all these structures, which is the likely cause of any warning on its trajectory's energy.", "known_errors": ["Against 15 barriers of small molecules on Ru, Rh, Ir and NiAl, derived from measurements (three are those of functionals that match molecular beams, one of them RPBE), the mean absolute error was 0.41 eV (46% of the mean size) in rev-vdW-DF2, 0.50 (55%) in r²SCAN+rVV10, 0.35 (39%) in optB88-vdW and 0.16 (18%) in RPBE. On average rev-vdW-DF2 put the 7 from the gas 0.56 eV (77%) too low, the 5 splittings on the surface 0.29 eV (31%) too low and the 3 recombinations 0.28 eV (22%) too high. In rev-vdW-DF2, 29 differences between them of over 0.2 eV (0.87 on average) were 58% off, and 86% had the right sign. So rev-vdW-DF2 missed our pass mark (0.2 eV and 25%, with differences under 50% off and 85% right in sign). RPBE met it. Trends between faces are barely tested. No measured case had a halogen, a precursor or a large ligand, or was on Mo or a silicide.", "In all 26 whole reactions that were checked against tabulated enthalpies (of metal halides, carbonyls and RuO₄), all four methods put the way from the gaseous precursor to the film too far uphill, by a mean 1.6 to 1.9 eV a molecule (47% to 57% of the mean size). Their spread doesn't show this error, and how it's shared among the steps is unknown.", "A random 162 steps were searched again on PET-MAD alone, about three times as hard and from another seed. In rev-vdW-DF2 its top was over 0.1 eV lower (about 14% of a typical barrier) in 24, and that much higher in 11. Only 10 of the lower ones were converged saddles that lead to the products, and those were at most 0.5 eV lower.", "As a test of the program alone, VASP made r²SCAN+rVV10 single points on the same structures for 1099 steps of smaller fragments without spin. Its barriers differed from our DFT code's by a mean 0.004 eV (0.6% of their mean size), and by at most 0.03."], "outcome": "The top is a saddle that was converged on DFT's forces, with a negative curvature along its mode. DFT relaxations from its two sides gave the structures before and after it. Those could stop at 0.05 eV/Å, so either may be a shelf and no true minimum.", "top_above_the_reactants_eV": {"rev-vdW-DF2": 0.7, "r²SCAN+rVV10": 0.85, "optB88-vdW": 0.66, "RPBE": 0.68, "range": "0.19 eV, 26% of their mean size (0.19 eV without RPBE)"}, "top_above_the_free_molecule_eV": {"rev-vdW-DF2": -2.96, "r²SCAN+rVV10": -3.29, "optB88-vdW": -2.78, "RPBE": -0.85, "range": "2.44 eV, 99% of their mean size (0.51 eV without RPBE)", "signs": "agree"}, "reaction_energy_eV": {"rev-vdW-DF2": 0.17, "r²SCAN+rVV10": 0.33, "optB88-vdW": 0.1, "RPBE": -0.06, "range": "0.39 eV, 236% of their mean size (0.23 eV without RPBE)", "signs": "differ, but only by RPBE's"}, "rates": {"about": "By transition-state theory, at kT/h over the highest in free energy of the top and the two sides, with no tunnelling, diffusion or count of equivalent paths. Where two fragments meet, a constant is per site, and is to be multiplied by both coverages. The adsorbate's atoms vibrate harmonically on a rigid slab, with imaginary modes and those under 50 cm⁻¹ raised to that, which understates the entropy of what is loosely bound.", "°C": [200, 300, 400], "forward": {"rev-vdW-DF2_zero_point_change_to_the_top_eV": -0.03, "rev-vdW-DF2_prefactor_over_the_top_at_300_°C_per_s": "1.3e+13", "log10_rate_constant_per_s": {"rev-vdW-DF2": [5.9, 7.2, 8.1], "r²SCAN+rVV10": [4.3, 5.9, 7.0], "optB88-vdW": [6.3, 7.5, 8.4], "RPBE": [6.1, 7.4, 8.3], "range": [2.0, 1.6, 1.4], "range_without_RPBE": [2.0, 1.6, 1.4]}}, "backward": {"rev-vdW-DF2_zero_point_change_to_the_top_eV": -0.01, "rev-vdW-DF2_prefactor_over_the_top_at_300_°C_per_s": "1.5e+12", "log10_rate_constant_per_s": {"rev-vdW-DF2": [6.6, 7.6, 8.3], "r²SCAN+rVV10": [6.7, 7.6, 8.3], "optB88-vdW": [6.3, 7.3, 8.0], "RPBE": [4.4, 5.8, 6.7], "range": [2.3, 1.8, 1.6], "range_without_RPBE": [0.4, 0.3, 0.3]}}, "from_the_gas": {"about": "Of an ideal gas that is trapped at every collision, and then either leaves or takes this step, on 15 sites a nm².", "collisions_per_site_and_s_at_10_Pa": [4200.0, 3800.0, 3500.0], "log10_chance_per_collision": {"rev-vdW-DF2": [0.0, 0.0, 0.0], "r²SCAN+rVV10": [0.0, 0.0, 0.0], "optB88-vdW": [0.0, 0.0, 0.0], "RPBE": [0.0, -0.1, -0.4], "range": [0.0, 0.1, 0.4], "range_without_RPBE": [0.0, 0.0, 0.0]}}}, "in_rev-vdW-DF2": {"apart": {"Al(EtCp)I2*": "Al to 1 Al and 1 Ir; C to 1 Ir (×4); C to 1 Al; I to 1 Ir", "AlI2*": "Al to 2 Al and 1 Ir; I to 1 Ir", "(EtCp)*": "C to 1 Ir (×3)"}, "along_the_path": {"before": {"eV_against_the_top_on_the_structures_mesh": -0.7, "parting_Al1–C12_Å": 2.12, "bonded": "Al to 1 Al and 1 Ir; C to 1 Ir (×4); C to 1 Al; I to 1 Ir"}, "top": {"eV_against_the_top_on_the_structures_mesh": 0.0, "parting_Al1–C12_Å": 3.43, "bonded": "Al to 1 Al and 1 Ir; C to 1 Ir (×4); C to 1 Al; I to 1 Al and 1 Ir"}, "after": {"eV_against_the_top_on_the_structures_mesh": -0.91, "parting_Al1–C12_Å": 4.0, "bonded": "Al to 2 Al and 2 Ir; C to 1 Ir (×4); C to 1 Al; I to 1 Al and 2 Ir"}}, "at_the_top": {"bonds_to_the_slab_Å": {"Al1–Ir(s)": [2.31], "Al1–Al(s)": [3.09], "C9–Ir(s)": [2.27], "C10–Ir(s)": [2.25], "C12–Al(s)": [2.06], "C14–Ir(s)": [2.24], "C16–Ir(s)": [2.26], "I19–Ir(s)": [2.79], "I19–Al(s)": [3.13]}, "own_bonds_Å": {"C2–C6": 1.53, "C6–C9": 1.52, "C9–C10": 1.45, "C10–C12": 1.49, "C12–C14": 1.49, "C9–C16": 1.51, "C14–C16": 1.44, "Al1–I18": 2.48}, "bader_charge_e": -0.17, "bader_charges_e": {"Al1": 1.68, "C2": 0.03, "C6": 0.05, "C9": -0.13, "C10": -0.12, "C12": -0.49, "C14": -0.11, "C16": -0.17, "I18": -0.69, "I19": -0.37}, "work_function_eV": {"clean": 5.18, "with_it": 4.69}, "d_band_centre_of_the_bonded_atoms_when_clean_eV": -1.7, "largest_move_of_a_slab_atom_Å": 0.18, "wavenumbers_cm-1": "127i 15 21 35 51 72 92 105 107 121 125 168 177 213 217 314 334 382 433 480 572 590 653 730 773 776 825 844 898 908 930 947 953 1015 1032 1033 1125 1176 1227 1233 1278 1294 1311 1355 1363 1421 1445 1449 2884 2932 2946 3002 3010 3016 3055 3058 3070", "structure_Å": "Al1 0.00 0.00 2.01; C2 -0.93 6.74 4.28; H3 -1.92 6.28 4.42; H4 -0.91 7.68 4.86; H5 -0.18 6.06 4.69; C6 -0.66 7.03 2.79; H7 -1.41 7.74 2.41; H8 0.32 7.52 2.69; C9 -0.65 5.75 1.98; C10 0.47 4.84 2.02; H11 1.41 5.14 2.49; C12 0.00 3.43 2.10; H13 0.44 2.82 2.90; C14 -1.48 3.51 2.02; H15 -2.12 2.75 2.49; C16 -1.89 4.89 1.93; H17 -2.82 5.25 2.37; I18 -0.72 -0.28 4.37; I19 3.02 1.34 2.48; Al(s) 0.36 -2.27 -0.06; Ir(s) 0.32 0.35 -0.24; Ir(s) 0.30 5.64 -0.08; Al(s) 0.40 2.91 0.15; Ir(s) -2.12 3.92 -0.09; Al(s) 2.82 -0.50 -0.04; Ir(s) 2.81 2.14 -0.18"}}, "notes": ["Whatever has over nine atoms other than H is in a wider cell than the rest. Each energy is taken against its own cell's clean slab.", "Past the top further bonds part, to give AlI* + (EtCp)* + I*, so the path doesn't end at the equation's products, and any backward rate follows only from detailed balance.", "No barrier was sought between the gas and its adsorbed state."], "doubts": ["Some of these results are doubtful; see the notes after them."], "notes_on_the_results": {"doubts": ["Al(EtCp)I2* has a ring that lies on the slab, and holds its Al by only one carbon, so it's well on the way to splitting."]}, "run_times": ["a search for a fragment's poses with the learned potential PET-MAD (131 atoms): 1,354 s on 16 vCPUs (AMD EPYC).", "a search for a step's saddles with the learned potential PET-MAD, 2 runs (131 atoms): 718 to 2,051 s each on 16 vCPUs (AMD EPYC, Intel Xeon).", "rev-vdW-DF2 search for a saddle and its ends in our DFT code, with the learned potential PET-MAD choosing the steps, 2 runs (131 atoms): 904 to 3,123 s each on 16 vCPUs (AMD EPYC, Intel Xeon).", "rev-vdW-DF2 relaxation of a slab in our DFT code (112 atoms): 81 s on 16 vCPUs (AMD EPYC).", "rev-vdW-DF2 single point on a slab in our DFT code, with a search for lower electronic states, 3 runs (112 to 131 atoms): 57 to 543 s each on 16 vCPUs (AMD EPYC).", "r²SCAN+rVV10 single point on a slab in our DFT code, with a search for lower electronic states, 2 runs (112 to 131 atoms): 245 to 266 s each on 16 vCPUs (AMD EPYC).", "optB88-vdW single point on a slab in our DFT code, with a search for lower electronic states, 2 runs (112 to 131 atoms): 60 to 75 s each on 16 vCPUs (AMD EPYC).", "RPBE single point on a slab in our DFT code, with a search for lower electronic states, 2 runs (112 to 131 atoms): 48 to 50 s each on 16 vCPUs (AMD EPYC).", "searches for saddles and their ends with a learned potential, and not DFT (131 atoms): 37 s on one shared H100.", "rev-vdW-DF2 force constants of an adsorbate by finite differences in our DFT code, 4 runs (131 atoms): 642 to 2,326 s each on 16 vCPUs (AMD EPYC, Intel Xeon)."]}